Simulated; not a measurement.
{"formula": "Ba3CaMo2O9", "space_group": "C2", "property": "altermagnetism and spin splitting", "method": {"name": "r²SCAN+U (U = 2.7 eV on Mo)", "program": "dft", "known_error": "Its classing of a given order agreed with a second analysis for all 137 antiferromagnets in our tests, so it is as sure as the calculated order and structure."}, "notes": ["These values belong to the calculated collinear order, which may well not be the real one, and another order would have others.", "In the calculated order, spins are parallel out to 4.16 Å, and opposed in all of the Mo–Mo pairs at 4.20 Å and in 1/3 at 5.85 Å. The real crystal's pattern can be another.", "The remaining notes are on the crystal's structure and ground state.", "The gap in r²SCAN+U may be too narrow, but a U on Mo or W can also open a gap in a crystal that is really a metal.", "r²SCAN+U can choose the wrong magnetic order, or give one to a crystal that really has none.", "A U can give moments to a compound with one d electron that really has none, as it does the metal SrVO₃, and VO₂, whose ions really pair.", "With a U, an order of the d orbitals can distort a crystal far more than it really does."], "values": {"is_altermagnet": false, "largest_spin_moment_within_a_sphere_μB": 0.48, "best_other_order_less_best_altermagnet_meV_per_magnetic_atom": -23}, "structure": {"cell": {"a": 10.27, "b": 5.846, "c": 7.241, "beta": 90.74}, "sites": [["Ba", "2a", 0, 0, 0], ["Ba", "4c", 0.1671, 0.4936, 0.3319], ["Ca", "2b", 0, 0.996, 0.5], ["Mo", "4c", 0.1653, 0.4944, 0.8327], ["O", "2a", 0, 0.5008, 0], ["O", "4c", 0.0874, 0.263, 0.6848], ["O", "4c", 0.0919, 0.7333, 0.6954], ["O", "4c", 0.1796, 0.9895, 0.3193], ["O", "4c", 0.2452, 0.2808, 0.0043]], "relaxed_in": "r²SCAN+U (U = 2.7 eV on Mo)", "starting_structure": "a calculated one from the Alexandria database"}, "ground_state": {"method": "r²SCAN+U", "program": "dft", "energy_above_hull_meV_per_atom": 10, "magnetic_order": "antiferromagnetic"}, "notes_on_the_results": {"notes": ["It isn't an altermagnet, since a translation takes one spin's atoms to the other's, which makes the two spins' bands the same at every k-point. Of the orders that were searched, the best altermagnet lies 23 meV per Mo higher. That compares the best order of each sort on the structure and k-points of the search's rougher runs, and so leaves out what each gains by relaxing.", "The remaining notes are on the crystal's structure and ground state.", "The crystal's relaxation began in space group P-3m1 with 15 atoms in the primitive cell, and didn't keep that symmetry."]}}